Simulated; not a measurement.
{"material": "Pm-3m LaPd₃(100) on I4₁/amd MoB(001)", "family": "joints between two conductors", "design": {"substrate": "MoB", "film": "LaPd3", "fit": 1}, "method": "One abrupt interface between two stoichiometric slabs in vacuum, at 0 K, with the film strained to the substrate. Indices are on the axes of each space group's standard setting. Each crystal was relaxed beforehand in r²SCAN+rVV10 in VASP. The learned potential PET-MAD ranked its faces and endings, and with D3 chose the arrangement, and but for magnetic metals and some other magnets set the film's thinning and inner displacements and each slab's far face, which DFT holds as they are. r²SCAN+rVV10 in our DFT code (PAW, 480 eV, dipole correction) relaxed up to 6 Å on each side of the interface, and the same atoms of each slab alone, for up to three pairs of endings. The values are those of the pair with the highest work of separation less the cost of its two cuts, which is the potential's less what the bare slabs gain in DFT.", "check_against_measurements": {"summary": "The works were compared with published values for 30 pairs. The 6 pairs of solid elements, whose values rest on estimated surface energies, were 0.27 J/m² off (root mean square), but the 24 of a metal on a carbide, nitride or boride, mostly measured as liquid drops and then raised by 28% (the median by which the solid metals' calculated surface energies exceed their liquids' measured surface tensions), were 1.3 J/m² too high on average, and their differences hardly beat predicting none (1.15 against 1.26 J/m²). The work functions of 41 faces, nearly all of elements, were 0.31 eV off, and 0.11 eV too low on average. Works between other compounds, and the distance, are unchecked. About a fifth of the library was added after this comparison: most of its magnets, ordered alloys and semimetals, every crystal of over 24 atoms, and those with Pr, Nd or a noble gas.", "properties": {"work of separation": {"bar": "missed, with an error in a change of 1.18 J/m², against a bar of 0.45 and 1.44 for predicting no change", "least_change_taken_as_resolved": "1.45 J/m²"}, "contact potential": {"bar": "missed, with an error in a change of 0.41 eV, against a bar of 0.30 and 0.82 for predicting no change", "least_change_taken_as_resolved": "0.45 eV"}}}, "warnings": ["Nothing tests how far the two crystals would react in time, or whether this interface could be grown. Other faces, endings or oxygen contents can give very different values."], "caution": "Some of these results are doubtful; see the notes after them.", "substrate": {"formula": "MoB", "space_group": "I4_1/amd", "lattice_lengths_A": [3.115, 3.115, 16.951], "face": "(001)", "cells_in_the_ending": 1, "outer_planes_before_relaxing": "B, Mo at 0.7 Å, Mo at 2.5 Å", "on_the_relaxed_bare_face": "each element's outermost atom lies at a depth of 0.0 Å for B and 0.4 Å for Mo", "bare_work_function_eV": 4.68}, "film": {"formula": "LaPd3", "space_group": "Pm-3m", "lattice_lengths_A": [4.184, 4.184, 4.184], "face": "(100)", "cells_in_the_ending": 1, "outer_planes_before_relaxing": "Pd₂, LaPd at 2.1 Å", "on_the_relaxed_bare_face": "each element's outermost atom lies at a depth of 0.0 Å for Pd and 1.9 Å for La", "note": "The lattice lengths are the unstrained crystal's, and the bare levels the strained film's.", "bare_work_function_eV": 4.8}, "fit": "5 cells of LaPd₃(100) on 9 of MoB(001), with [02-1] along [010], in 87.3 Å² and 168 atoms; the film is strained by −0.1% and −0.1% in the plane and +0.2% along its normal", "values": {"work_of_separation_J_per_m2": 3.65, "shortest_distance_across_A": 2.1, "contact_potential_eV": 0.12}, "standard_errors": {}, "definitions": {"work_of_separation_J_per_m2": "The energy to part the interface into two relaxed slabs, with the film still strained.", "shortest_distance_across_A": "The shortest distance between an atom of the substrate and one of the film.", "contact_potential_eV": "The film's work function less the substrate's, on the bare faces that join."}, "search": ["the learned potential PET-MAD, with D3's dispersion, relaxed 32 placings of 2 pairs of endings, and has a work of separation of 3.59 J/m² for this one", "MoB ends, before relaxing and in one cell of its face, in B, Mo at 0.7 Å, Mo at 2.5 Å", "LaPd₃ ends, before relaxing and in one cell of its face, in Pd₂, LaPd at 2.1 Å"], "other_endings": ["in the same DFT with LaPd₃ ending in LaPd, Pd₂ at 2.1 Å, which ranks 1.08 J/m² behind: contact potential −1.59 eV and work of separation 2.60 J/m², with a bare work function of 3.09 eV for LaPd₃ and Pd–B nearest across (its joined cell's furthest atom, of B, moved 0.44 Å)"], "bonding": "shortest distance across 2.10 Å (Pd–B, the film's atom first); contacts within 1.17 times their covalent radii and 0.7 Å of both atoms' shortest: Pd–B 18.3 per nm² at 2.10–2.44 Å, Pd–Mo 9.2 per nm² at 2.66–2.79 Å", "structure": {"cell_A": [[9.345, 0.0, 0.0], [0.0, 9.345, 0.0], [0.0, 0.0, 38.4]], "symbols": "B Mo Mo B B Mo Mo B B Mo Mo B B Mo Mo B B Mo Mo B B Mo Mo B B Mo Mo B B Mo Mo B B Mo Mo B B Mo Mo B B Mo Mo B B Mo Mo B B Mo Mo B B Mo Mo B B Mo Mo B B Mo Mo B B Mo Mo B B Mo Mo B B Mo Mo B B Mo Mo B B Mo Mo B B Mo Mo B B Mo Mo B B Mo Mo B B Mo Mo B B Mo Mo B B Mo Mo B La Pd Pd Pd La Pd Pd Pd La Pd Pd Pd La Pd Pd Pd La Pd Pd Pd La Pd Pd Pd La Pd Pd Pd La Pd Pd Pd La Pd Pd Pd La Pd Pd Pd La Pd Pd Pd La Pd Pd Pd La Pd Pd Pd La Pd Pd Pd La Pd Pd Pd", "substrate_atoms": 108, "positions_from_the_learned_potential_A": [[1.56, 0.0, 7.37], [3.11, 1.56, 7.7], [1.56, 9.34, 9.6], [3.11, 1.56, 10.23], [1.56, 1.56, 11.3], [3.11, 3.12, 12.0], [1.56, 1.56, 13.79], [3.1, 3.12, 14.48], [0.0, 1.55, 15.51], [1.55, 3.12, 16.23], [9.32, 1.57, 17.96], [1.57, 3.06, 18.56], [1.56, 3.12, 7.37], [3.11, 4.67, 7.7], [1.56, 3.11, 9.6], [3.11, 4.67, 10.23], [1.56, 4.67, 11.3], [3.11, 6.23, 12.0], [1.56, 4.68, 13.81], [3.1, 6.23, 14.51], [9.34, 4.67, 15.54], [1.56, 6.23, 16.3], [9.29, 4.67, 18.01], [1.56, 6.23, 18.89], [1.56, 6.23, 7.37], [3.11, 7.79, 7.7], [1.56, 6.23, 9.6], [3.11, 7.79, 10.23], [1.56, 7.79, 11.3], [3.11, 0.0, 12.0], [1.56, 7.77, 13.81], [3.11, 9.34, 14.47], [0.0, 7.79, 15.54], [1.57, 9.34, 16.23], [0.01, 7.84, 18.01], [1.54, 0.05, 18.56], [4.67, 0.0, 7.37], [6.23, 1.56, 7.7], [4.67, 9.34, 9.6], [6.23, 1.56, 10.23], [4.67, 1.56, 11.3], [6.23, 3.12, 12.0], [4.67, 1.56, 13.77], [6.23, 3.11, 14.46], [3.11, 1.56, 15.51], [4.68, 3.11, 16.18], [3.14, 1.53, 17.95], [4.65, 3.08, 18.45], [4.67, 3.12, 7.37], [6.23, 4.67, 7.7], [4.67, 3.11, 9.6], [6.23, 4.67, 10.23], [4.67, 4.67, 11.3], [6.23, 6.23, 12.0], [4.67, 4.68, 13.78], [6.23, 6.23, 14.48], [3.11, 4.67, 15.54], [4.67, 6.22, 16.23], [3.11, 4.61, 18.0], [4.72, 6.24, 18.56], [4.67, 6.23, 7.37], [6.23, 7.79, 7.7], [4.67, 6.23, 9.6], [6.23, 7.79, 10.23], [4.67, 7.79, 11.3], [6.23, 0.0, 12.0], [4.67, 7.78, 13.78], [6.23, 9.34, 14.46], [3.12, 7.78, 15.54], [4.68, 0.0, 16.18], [3.17, 7.78, 18.01], [4.7, 9.32, 18.45], [7.79, 0.0, 7.37], [9.34, 1.56, 7.7], [7.79, 9.34, 9.6], [9.34, 1.56, 10.23], [7.79, 1.56, 11.3], [9.34, 3.12, 12.0], [7.79, 1.56, 13.77], [0.0, 3.12, 14.47], [6.23, 1.56, 15.51], [7.78, 3.11, 16.18], [6.23, 1.55, 18.1], [7.76, 3.13, 18.45], [7.79, 3.12, 7.37], [9.34, 4.67, 7.7], [7.79, 3.11, 9.6], [9.34, 4.67, 10.23], [7.79, 4.67, 11.3], [9.34, 6.23, 12.0], [7.79, 4.68, 13.78], [0.01, 6.23, 14.51], [6.23, 4.67, 15.51], [7.79, 6.24, 16.23], [6.21, 4.64, 17.96], [7.73, 6.21, 18.56], [7.79, 6.23, 7.37], [9.34, 7.79, 7.7], [7.79, 6.23, 9.6], [9.34, 7.79, 10.23], [7.79, 7.79, 11.3], [9.34, 0.0, 12.0], [7.8, 7.78, 13.78], [0.01, 9.34, 14.48], [6.23, 7.78, 15.51], [7.78, 0.0, 16.18], [6.25, 7.81, 17.95], [7.81, 0.02, 18.45], [3.43, 2.49, 31.03], [2.49, 9.03, 30.65], [4.36, 0.62, 28.82], [1.56, 1.55, 28.82], [3.42, 2.49, 26.69], [2.49, 9.03, 26.71], [4.39, 0.67, 24.6], [1.55, 1.55, 24.66], [3.4, 2.64, 22.41], [2.51, 9.16, 22.72], [4.38, 0.69, 20.41], [1.56, 1.55, 20.3], [5.3, 8.1, 31.03], [4.36, 5.29, 30.65], [6.23, 6.23, 28.82], [3.43, 7.16, 28.82], [5.29, 8.09, 26.69], [4.36, 5.29, 26.71], [6.23, 6.23, 24.66], [3.42, 7.17, 24.62], [5.13, 8.07, 22.4], [4.49, 5.26, 22.72], [6.23, 6.23, 20.31], [3.51, 5.92, 20.3], [9.03, 0.62, 31.03], [8.1, 7.16, 30.65], [0.62, 8.1, 28.82], [7.16, 9.03, 28.82], [9.03, 0.62, 26.69], [8.09, 7.16, 26.71], [0.61, 8.09, 24.62], [7.11, 9.06, 24.6], [9.05, 0.47, 22.41], [7.96, 7.19, 22.71], [1.86, 8.18, 20.3], [7.1, 9.05, 20.41], [1.56, 6.23, 31.03], [0.62, 3.42, 30.65], [2.49, 4.36, 28.82], [9.03, 5.29, 28.82], [1.55, 6.22, 26.69], [0.62, 3.42, 26.71], [2.5, 4.36, 24.62], [9.03, 5.28, 24.62], [1.55, 6.22, 22.54], [0.59, 3.28, 22.72], [1.25, 4.27, 20.3], [8.94, 6.53, 20.3], [7.16, 4.36, 31.03], [6.23, 1.55, 30.65], [8.1, 2.49, 28.82], [5.29, 3.42, 28.82], [7.16, 4.36, 26.69], [6.22, 1.55, 26.71], [8.07, 2.44, 24.6], [5.34, 3.39, 24.6], [7.31, 4.38, 22.42], [6.23, 1.55, 22.54], [8.08, 2.43, 20.42], [5.36, 3.41, 20.42]], "relaxed_positions_A": [[1.56, 0.0, 7.37], [3.11, 1.56, 7.7], [1.56, 9.34, 9.6], [3.11, 1.56, 10.23], [1.56, 1.56, 11.3], [3.11, 3.12, 12.0], [1.56, 1.56, 13.78], [3.1, 3.12, 14.49], [0.0, 1.56, 15.52], [1.55, 3.12, 16.23], [9.32, 1.57, 17.98], [1.57, 3.08, 18.57], [1.56, 3.12, 7.37], [3.11, 4.67, 7.7], [1.56, 3.11, 9.6], [3.11, 4.67, 10.23], [1.56, 4.67, 11.3], [3.11, 6.23, 12.0], [1.55, 4.69, 13.8], [3.1, 6.23, 14.53], [9.34, 4.67, 15.54], [1.56, 6.23, 16.32], [9.29, 4.67, 18.03], [1.56, 6.23, 18.91], [1.56, 6.23, 7.37], [3.11, 7.79, 7.7], [1.56, 6.23, 9.6], [3.11, 7.79, 10.23], [1.56, 7.79, 11.3], [3.11, 0.0, 12.0], [1.56, 7.77, 13.8], [3.11, 9.35, 14.49], [-0.0, 7.79, 15.54], [1.56, 9.35, 16.23], [0.0, 7.84, 18.03], [1.55, 0.04, 18.57], [4.67, 0.0, 7.37], [6.23, 1.56, 7.7], [4.67, 9.34, 9.6], [6.23, 1.56, 10.23], [4.67, 1.56, 11.3], [6.23, 3.12, 12.0], [4.67, 1.56, 13.77], [6.23, 3.12, 14.47], [3.11, 1.56, 15.52], [4.67, 3.11, 16.19], [3.13, 1.55, 17.98], [4.64, 3.1, 18.46], [4.67, 3.12, 7.37], [6.23, 4.67, 7.7], [4.67, 3.11, 9.6], [6.23, 4.67, 10.23], [4.67, 4.67, 11.3], [6.23, 6.23, 12.0], [4.67, 4.68, 13.78], [6.23, 6.23, 14.49], [3.11, 4.67, 15.54], [4.67, 6.22, 16.23], [3.11, 4.62, 18.03], [4.71, 6.24, 18.58], [4.67, 6.23, 7.37], [6.23, 7.79, 7.7], [4.67, 6.23, 9.6], [6.23, 7.79, 10.23], [4.67, 7.79, 11.3], [6.23, 0.0, 12.0], [4.67, 7.78, 13.78], [6.23, 9.35, 14.47], [3.12, 7.79, 15.54], [4.67, 0.01, 16.19], [3.17, 7.79, 18.03], [4.69, 9.31, 18.46], [7.79, 0.0, 7.37], [9.34, 1.56, 7.7], [7.79, 9.34, 9.6], [9.34, 1.56, 10.23], [7.79, 1.56, 11.3], [9.34, 3.12, 12.0], [7.79, 1.56, 13.77], [0.0, 3.12, 14.49], [6.23, 1.56, 15.52], [7.79, 3.11, 16.19], [6.23, 1.56, 18.13], [7.77, 3.15, 18.46], [7.79, 3.12, 7.37], [9.34, 4.67, 7.7], [7.79, 3.11, 9.6], [9.34, 4.67, 10.23], [7.79, 4.67, 11.3], [9.34, 6.23, 12.0], [7.79, 4.69, 13.78], [0.01, 6.23, 14.53], [6.23, 4.68, 15.52], [7.79, 6.24, 16.23], [6.22, 4.65, 17.98], [7.75, 6.22, 18.58], [7.79, 6.23, 7.37], [9.34, 7.79, 7.7], [7.79, 6.23, 9.6], [9.34, 7.79, 10.23], [7.79, 7.79, 11.3], [9.34, 0.0, 12.0], [7.79, 7.78, 13.78], [0.01, 9.34, 14.49], [6.23, 7.79, 15.52], [7.78, 0.01, 16.19], [6.23, 7.81, 17.98], [7.82, 0.02, 18.46], [3.43, 2.49, 31.06], [2.5, 9.03, 30.67], [4.36, 0.62, 28.85], [1.56, 1.55, 28.85], [3.42, 2.49, 26.72], [2.49, 9.03, 26.73], [4.39, 0.66, 24.63], [1.55, 1.56, 24.67], [3.4, 2.63, 22.44], [2.5, 9.12, 22.75], [4.41, 0.7, 20.41], [1.56, 1.56, 20.28], [5.3, 8.1, 31.06], [4.36, 5.29, 30.67], [6.23, 6.23, 28.85], [3.43, 7.16, 28.85], [5.29, 8.1, 26.72], [4.36, 5.29, 26.73], [6.23, 6.23, 24.67], [3.42, 7.17, 24.66], [5.16, 8.07, 22.44], [4.45, 5.28, 22.75], [6.23, 6.23, 20.28], [3.51, 5.92, 20.31], [9.03, 0.62, 31.06], [8.1, 7.16, 30.67], [0.62, 8.1, 28.85], [7.16, 9.03, 28.85], [9.03, 0.62, 26.72], [8.1, 7.16, 26.73], [0.61, 8.1, 24.66], [7.12, 9.06, 24.62], [9.06, 0.49, 22.44], [8.01, 7.18, 22.74], [1.87, 8.19, 20.32], [7.09, 9.07, 20.41], [1.56, 6.23, 31.06], [0.63, 3.42, 30.67], [2.49, 4.36, 28.85], [9.03, 5.29, 28.85], [1.55, 6.23, 26.72], [0.62, 3.42, 26.73], [2.5, 4.36, 24.66], [9.03, 5.28, 24.66], [1.55, 6.23, 22.6], [0.6, 3.33, 22.75], [1.25, 4.27, 20.32], [8.94, 6.54, 20.31], [7.17, 4.36, 31.06], [6.23, 1.55, 30.67], [8.1, 2.49, 28.85], [5.3, 3.42, 28.85], [7.16, 4.36, 26.72], [6.23, 1.56, 26.73], [8.07, 2.45, 24.63], [5.33, 3.4, 24.62], [7.29, 4.38, 22.44], [6.23, 1.56, 22.54], [8.04, 2.41, 20.41], [5.36, 3.39, 20.41]], "largest_force_eV_per_A": 0.052}, "notes_on_the_results": {"warnings": ["The joined cell has rearranged, moving an atom of Pd in LaPd₃ by 1.3 Å, and another search could end elsewhere.", "Alone, the slab of LaPd₃ has rearranged, moving an atom of Pd by 1.5 Å, much as in the joined cell. Its bare levels are that slab's, and the work is measured against it."]}, "run_times": ["structure search with the learned potential PET-MAD and D3 (168 atoms): 343 s on 16 vCPUs (AMD EPYC).", "r²SCAN+rVV10 relaxation of a slab in our DFT code, 5 runs (60 to 168 atoms): 84 to 506 s each on 16 vCPUs (AMD EPYC, Intel Xeon).", "r²SCAN+rVV10 single point of a slab in our DFT code, 5 runs (60 to 168 atoms): 44 to 439 s each on 16 vCPUs (AMD EPYC, Intel Xeon)."]}